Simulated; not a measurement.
{"formula": "Ag4InGa2", "space_group": "Cmmm", "property": "Bader charges", "method": {"name": "r²SCAN, with Bader's analysis of the density", "program": "our DFT code", "known_error": "In our tests on over 100 crystals, our DFT code's and VASP's mean charges of an element differed by 0.01 e in the median, and by about 0.3 e at most, in perchlorates, where our DFT code's match a calculation with all the electrons."}, "notes": ["A Bader charge is not an oxidation state: in a salt it's usually smaller, and in an alloy it also counts how the atoms share the space.", "Our own script averages the atoms' charges, and gives any maximum of the density on a bond between two like atoms of a non-metal or metalloid to those atoms.", "Electrons between the atoms, as in an electride, count as an atom's unless the density has a maximum there."], "values": {"mean_charges_e": {"Ag": -0.17, "In": 0.28, "Ga": 0.2}, "mean_basin_volumes_Å3": {"Ag": 18.7, "In": 21.6, "Ga": 17.2}}, "structure": {"cell": {"a": 8.918, "b": 9.986, "c": 2.938}, "sites": [["Ag", "4e", 0.25, 0.25, 0], ["Ag", "4h", 0.283, 0, 0.5], ["In", "2a", 0, 0, 0], ["Ga", "4j", 0, 0.3163, 0.5]], "relaxed_in": "r²SCAN", "starting_structure": "a calculated one from the Alexandria database"}, "ground_state": {"method": "r²SCAN", "program": "our DFT code", "energy_above_hull_meV_per_atom": 63, "magnetic_order": "none"}, "run_times": {"this_property": ["Our DFT code, r²SCAN single point with Bader charges (7 atoms, 648 k-points): 25 s on 4 vCPUs (AMD EPYC)."]}}